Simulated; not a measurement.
{"formula": "La2ZnPtO6", "space_group": "P2_1/c", "property": "Bader charges", "method": {"name": "r²SCAN, with Bader's analysis of the density", "program": "our DFT code", "known_error": "In our tests on over 100 crystals, our DFT code's and VASP's mean charges of an element differed by 0.01 e in the median, and by about 0.3 e at most, in perchlorates, where our DFT code's match a calculation with all the electrons."}, "notes": ["A Bader charge is not an oxidation state: in a salt it's usually smaller, and in an alloy it also counts how the atoms share the space.", "Our own script averages the atoms' charges, and gives any maximum of the density on a bond between two like atoms of a non-metal or metalloid to those atoms.", "The values leave out spin–orbit coupling.", "The remaining notes are on the crystal's structure and ground state.", "The gap of an oxide of Zn, Cd, In or tetravalent Sn in r²SCAN is often half the real one."], "values": {"mean_charges_e": {"La": 2.17, "Zn": 1.39, "Pt": 1.52, "O": -1.21}, "mean_basin_volumes_Å3": {"La": 17.6, "Zn": 8.2, "Pt": 12.2, "O": 11.8}}, "structure": {"cell": {"a": 5.59, "b": 5.701, "c": 9.703, "beta": 125.2}, "sites": [["La", "4e", 0.2607, 0.0496, 0.7495], ["Zn", "2a", 0, 0, 0], ["Pt", "2d", 0.5, 0, 0.5], ["O", "4e", 0.1646, 0.0213, 0.2525], ["O", "4e", 0.2553, 0.7037, 0.0464], ["O", "4e", 0.3463, 0.2106, 0.0475]], "relaxed_in": "r²SCAN", "starting_structure": "a calculated one from the Open Quantum Materials Database"}, "ground_state": {"method": "r²SCAN", "program": "our DFT code", "energy_above_hull_meV_per_atom": 0, "magnetic_order": "none"}, "run_times": {"this_property": ["Our DFT code, r²SCAN single point with Bader charges (20 atoms, 150 k-points): 16 s on 16 vCPUs (AMD EPYC)."]}}